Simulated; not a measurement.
{"formula": "Ag2NiF5", "space_group": "Pbam", "property": "magnetic moments under pressure", "method": {"name": "r²SCAN+U (U = 2.4 eV on Ni), from cells of slightly less and more volume with the shape and atoms relaxed, at 0 K", "program": "dft", "known_error": "In our tests of r²SCAN on three strongly magnetic metals, the net moment's fall with pressure was within 12% of the measured one in two of them, but three times too small in YFe₂, and in 29 crystals whose d ln m/d ln V was 1 or more, another meta-GGA found no magnetic order in half, and typically differed by a factor of two in the rest."}, "notes": ["The remaining notes are on the crystal's structure and ground state.", "r²SCAN+U can choose the wrong magnetic order, or give one to a crystal that really has none."], "caution": "The crystal's structure or ground state is in some doubt; see the notes after the results.", "values": {"log_moment_slope_with_log_volume": 0.02, "hydrostatic_bulk_modulus_GPa": 70.0}, "structure": {"cell": {"a": 6.487, "b": 9.491, "c": 3.138}, "sites": [["Ag", "4g", -0.0141, 0.3265, 0], ["Ni", "2b", 0, 0, 0.5], ["F", "2d", 0, 0.5, 0.5], ["F", "4g", 0.1572, 0.9193, 0], ["F", "4h", 0.1558, 0.1828, 0.5]], "relaxed_in": "r²SCAN+U (U = 2.4 eV on Ni)", "starting_structure": "a calculated one from the Alexandria database"}, "ground_state": {"method": "r²SCAN+U", "program": "dft", "energy_above_hull_meV_per_atom": 36, "magnetic_order": "ferromagnetic"}, "notes_on_the_results": {"notes": ["With 2% less and more volume (steps of 0.02 in ln V), and the shape and atoms relaxed, in the same magnetic order, the pressure changes by +1.58 and −1.22 GPa, which is a bulk modulus of 70.0 GPa. Each 1% of volume changes a by 0.66%, b by 0.18% and c by 0.16%.", "The integral of the spin density's size, which is 0.39 μB per atom, changes by −0.03% when squeezed and by +0.03% when stretched, so d ln m/d ln V is 0.02. The net moment doesn't change.", "The remaining notes are on the crystal's structure and ground state.", "The crystal comes out as a metal with its U, which suits insulators: a U favours moments, and an order of charges or orbitals that would open a gap can be missed."]}, "run_times": {"this_property": ["r²SCAN+U relaxation in a fixed cell, 8 runs (16 atoms, 468 k-points, spin-polarised): from 32 s (1 step) to 90 s (4 steps) on 16 vCPUs (Intel Xeon), summing to 9.4 min."]}}